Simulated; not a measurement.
{"material": "amorphous Ge₂₄Se₆₃S₇Te₆", "family": "infrared chalcogenide glasses", "design": {"base": "Se", "second": "Ge", "second_percent": 24, "third": "Te", "third_percent": 6, "fourth": "S", "fourth_percent": 7}, "nominal_atomic_percent": {"Ge": 24.0, "S": 7.0, "Se": 63.0, "Te": 6.0}, "method": "One cell of this glass, which learned potentials quenched from the melt and DFT then relaxed. One cell's values scatter about the glass's. The melts were cooled under a load, which was chosen to bring six trial glasses near their measured densities. So fast a quench leaves more disorder than a real glass has, and the composition may really crystallise or unmix. VASP then calculated the cells in r²SCAN+rVV10 at one k-point, without spin. A cell counts as relaxed if no force is over 0.15 eV/Å. A learned potential proposes how the ions follow a strain or a field, and directions in which it slides are pinned. That can leave one cell's modulus a fifth too high. The moduli are Voigt's averages, an upper bound. Neighbours are counted within 0.4 Å of the sum of their covalent radii but not across four-membered rings, and their means are over the atoms. The mean bond length averages each kind of bond's median. The formation energy is from the elements' crystals and molecules, whose runs had their own cutoff and k-meshes, with no correction. The electrons' responses are plain r²SCAN's. The spectrum is of independent electrons on a finer mesh, with the empty bands raised by HSE06's shift. Tauc's line is fitted where α is 100,000 to 400,000 per cm. The index is at 1550 nm, from that spectrum alone. The index leaves out the defects' absorption, below the Tauc gap or under 0.25 eV in r²SCAN. A nearly gapless cell's index can be a fifth from the others'.", "check_against_measurements": {"summary": "Against measurements on chalcogenide films and glasses, this method's mean error, and its root-mean-square error in a change, were: density 3% low and 4% (32 cases, and 1 with no value); Young's modulus 14% low and 20% (32 cases); index 7% high and 11% (18 cases); dielectric constant κ 4% high and 24% (8 cases, and 2 with no value); Tauc gap 22% low and 29% (27 cases). Over amorphous materials of all sorts, they were 1% high and 2% for 50 bond lengths, and 1% high and 13% for 53 coordination numbers. Between like materials the Tauc gap did no better than predicting no change. There were too few cases to judge dielectric constant κ. No formation energy or thermal conductivity was compared.", "properties": {"density": {"bar": "met", "least_change_taken_as_resolved": "10%"}, "Young's modulus": {"bar": "missed, with an error in a change of 20%, against a bar of 13% and 44% for predicting no change", "least_change_taken_as_resolved": "22%"}, "refractive index": {"bar": "missed, with an error in a change of 11%, against a bar of 3.5% and 22% for predicting no change", "least_change_taken_as_resolved": "13%"}, "mean bond length": {"bar": "missed, with an error in a change of 2.7% among films, against a bar of 2% and 22% for predicting no change", "least_change_taken_as_resolved": "4%"}, "mean coordination number": {"bar": "missed, with an error in a change of 13% (15% among films), against a bar of 10% and 69% for predicting no change", "least_change_taken_as_resolved": "17%"}}, "failed": {"Tauc gap, between like materials": "an error in a change of 29%, against a bar of 9% and 24% for predicting no change"}}, "atoms_in_the_cell": {"Ge": 24, "S": 7, "Se": 63, "Te": 6}, "density_g_per_cm3": 3.99, "youngs_modulus_gpa": 14.608, "mean_coordination": 2.48, "mean_bond_length_angstrom": 2.375, "formation_energy_ev_per_atom": -0.148, "static_dielectric_constant": 7.551, "refractive_index": 2.424, "tauc_gap_ev": 1.688, "bulk_modulus_gpa": 11.777, "shear_modulus_gpa": 5.648, "electronic_dielectric_constant": 5.807, "hse06_gap_between_levels_at_gamma_ev": 1.871, "failures": [], "structure_from_the_learned_potential": {"cubic_cell_side_angstrom": 14.747, "positions_angstrom": {"Ge": [[10.565, 8.97, 8.393], [1.623, 6.164, 6.41], [6.842, 13.999, 2.743], [9.24, 9.617, 11.035], [3.758, 3.222, 0.619], [9.3, 9.984, 14.329], [9.96, 2.693, 7.237], [6.893, 4.835, 1.621], [12.845, 10.537, 0.421], [9.582, 3.407, 1.502], [2.36, 0.598, 7.125], [1.648, 5.57, 13.628], [3.939, 4.905, 8.577], [0.149, 8.723, 12.722], [8.517, 0.254, 5.062], [14.433, 12.995, 7.084], [5.003, 14.716, 14.382], [7.048, 8.579, 1.943], [1.158, 6.416, 10.018], [12.758, 2.045, 1.046], [13.676, 0.577, 12.328], [12.397, 10.47, 5.778], [14.469, 13.608, 0.606], [12.432, 1.047, 9.079]], "S": [[0.276, 5.632, 8.121], [3.406, 4.821, 6.415], [13.381, 10.348, 13.02], [9.155, 8.33, 12.833], [6.705, 1.086, 4.02], [14.537, 2.165, 5.225], [11.852, 3.083, 8.334]], "Se": [[11.005, 9.195, 1.081], [10.743, 0.257, 10.554], [11.164, 4.95, 0.628], [4.255, 12.944, 5.145], [1.235, 11.874, 1.291], [1.454, 3.721, 0.349], [1.055, 4.579, 11.523], [5.101, 12.891, 10.059], [4.945, 8.658, 3.029], [4.297, 1.465, 8.209], [12.534, 14.422, 7.149], [4.909, 3.618, 13.318], [2.287, 9.902, 7.439], [12.232, 12.813, 0.619], [12.275, 13.565, 11.594], [9.211, 4.947, 7.005], [5.704, 6.933, 4.547], [12.744, 2.442, 13.44], [12.027, 7.171, 7.837], [14.576, 10.108, 1.977], [14.413, 1.533, 10.284], [3.848, 6.506, 13.739], [8.12, 11.633, 11.587], [12.955, 8.465, 4.581], [14.355, 8.134, 10.476], [2.31, 9.669, 12.5], [6.275, 4.853, 8.676], [14.422, 0.713, 2.081], [3.788, 0.973, 1.414], [1.659, 13.397, 8.323], [4.673, 4.525, 2.396], [3.347, 13.122, 11.595], [0.714, 2.336, 7.207], [8.265, 1.472, 8.434], [10.596, 1.274, 1.724], [7.213, 6.809, 0.368], [10.358, 1.749, 5.1], [11.421, 6.999, 5.583], [2.735, 0.052, 4.845], [1.985, 8.431, 5.693], [8.458, 8.285, 9.253], [4.917, 12.566, 2.973], [12.957, 4.231, 1.982], [4.192, 12.55, 13.718], [12.53, 12.365, 4.383], [3.434, 6.949, 9.66], [3.063, 2.915, 9.643], [7.225, 14.272, 0.424], [0.978, 3.484, 3.906], [9.832, 12.0, 13.192], [10.149, 10.417, 6.56], [7.218, 10.502, 0.578], [8.498, 4.545, 3.354], [8.831, 13.086, 3.705], [13.849, 10.748, 7.661], [8.314, 14.179, 7.285], [14.643, 7.018, 14.332], [11.413, 10.139, 10.249], [0.068, 12.917, 4.73], [4.693, 10.102, 7.382], [0.333, 5.674, 4.469], [7.724, 3.235, 0.073], [0.776, 14.264, 13.338]], "Te": [[4.448, 1.333, 12.232], [5.3, 10.362, 9.797], [7.411, 8.316, 5.808], [9.023, 8.756, 3.638], [3.374, 8.831, 14.646], [6.887, 4.345, 6.191]]}}, "structure_relaxed_by_dft": {"cubic_cell_side_angstrom": 14.749, "positions_angstrom": {"Ge": [[10.61, 8.751, 8.37], [1.742, 6.136, 6.429], [6.788, 13.966, 2.598], [9.257, 9.362, 10.995], [3.74, 3.24, 0.672], [9.331, 9.875, 14.274], [10.062, 2.481, 6.995], [6.872, 4.896, 1.671], [12.877, 10.581, 0.409], [9.592, 3.529, 1.41], [2.273, 0.513, 7.065], [1.72, 5.611, 13.676], [4.045, 4.779, 8.478], [0.315, 8.805, 12.768], [8.585, 0.048, 4.885], [14.236, 12.968, 7.269], [4.854, 14.742, 14.376], [7.045, 8.688, 2.017], [1.39, 6.49, 10.026], [12.813, 2.307, 1.035], [13.624, 0.966, 12.505], [12.283, 10.484, 5.702], [14.392, 13.715, 0.608], [12.339, 1.068, 9.242]], "S": [[0.431, 5.652, 8.178], [3.445, 4.687, 6.329], [13.553, 10.449, 13.034], [9.103, 8.152, 12.857], [6.732, 0.975, 3.989], [14.595, 2.138, 5.085], [12.017, 2.903, 8.003]], "Se": [[11.074, 9.158, 1.012], [10.571, 1.007, 10.825], [11.185, 5.207, 0.809], [4.08, 12.89, 4.985], [1.171, 11.997, 1.313], [1.446, 3.739, 0.368], [1.176, 4.668, 11.532], [5.181, 12.856, 10.268], [4.988, 8.751, 3.21], [4.225, 1.353, 8.154], [12.198, 13.671, 8.275], [4.875, 3.606, 13.362], [2.459, 9.969, 7.321], [12.184, 12.849, 0.561], [11.704, 14.358, 12.321], [9.279, 4.738, 6.831], [5.78, 6.922, 4.584], [13.118, 3.023, 13.534], [12.085, 7.028, 7.662], [14.491, 10.321, 2.137], [14.387, 1.55, 10.34], [3.924, 6.524, 13.838], [8.142, 11.417, 11.436], [12.913, 8.535, 4.427], [14.682, 8.296, 10.465], [2.513, 9.708, 12.742], [6.366, 4.527, 8.571], [14.383, 0.851, 2.059], [3.734, 0.995, 1.471], [1.59, 13.35, 8.334], [4.67, 4.514, 2.473], [3.269, 13.106, 11.602], [0.57, 2.178, 7.165], [8.313, 1.316, 8.147], [10.629, 1.399, 1.379], [7.142, 6.901, 0.459], [10.473, 1.493, 4.894], [11.428, 6.981, 5.41], [2.484, 14.697, 4.754], [2.153, 8.374, 5.681], [8.497, 8.003, 9.213], [4.814, 12.585, 2.816], [12.857, 4.367, 2.236], [3.894, 12.612, 13.822], [12.118, 12.562, 4.574], [3.674, 6.881, 9.531], [3.04, 2.865, 9.566], [7.113, 14.334, 0.277], [1.069, 3.543, 3.912], [9.884, 11.805, 13.022], [10.109, 10.322, 6.661], [7.299, 10.542, 0.557], [8.523, 4.528, 3.356], [8.796, 12.952, 3.411], [13.902, 10.598, 7.444], [8.414, 13.966, 7.108], [14.688, 7.065, 14.322], [11.469, 9.829, 10.283], [14.324, 13.35, 4.906], [4.855, 10.193, 7.382], [0.36, 5.69, 4.521], [7.719, 3.416, 14.741], [0.638, 14.358, 13.313]], "Te": [[4.339, 1.338, 12.231], [5.413, 10.351, 9.831], [7.568, 8.231, 5.823], [9.098, 8.714, 3.582], [3.372, 8.755, 0.175], [6.942, 4.179, 6.036]]}}, "run_times": ["melt and quench on a learned NEP in LAMMPS, and an anneal on PET-MAD-S 1.6, 6 runs (100 atoms): 1,304 to 1,513 s each on 4 vCPUs (AMD EPYC).", "r²SCAN+rVV10 relaxation in VASP, 6 runs (100 atoms): 946 to 4,475 s each on 16 vCPUs (AMD EPYC, Intel Xeon).", "r²SCAN response to a field in VASP, 4 runs (100 atoms): 1,341 to 4,858 s each on 16 vCPUs (AMD EPYC, Intel Xeon).", "r²SCAN+rVV10 force constants in VASP, 4 runs (100 atoms): 846 to 1,056 s each on 16 vCPUs (AMD EPYC).", "r²SCAN+rVV10 elastic constants in VASP, 6 runs (100 atoms): 1,111 to 3,135 s each on 16 vCPUs (AMD EPYC).", "HSE06 levels in VASP, 4 runs (100 atoms): 227 to 371 s each on 16 vCPUs (AMD EPYC, Intel Xeon).", "r²SCAN optical spectrum in VASP, 4 runs (100 atoms): 799 to 1,051 s each on 16 vCPUs (AMD EPYC)."]}